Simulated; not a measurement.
{"formula": "RbGdMnO3", "space_group": "Cmcm", "property": "effective masses", "method": {"name": "r²SCAN+U without spin–orbit coupling or phonons, as the bare bands' conductivity masses, averaged over each edge's carriers at 300 K", "program": "The DFT code and BoltzTraP2 26.3.1"}, "notes": ["A carrier's mass is the harmonic mean over directions.", "The distance to the next band is the least at one k-point, among the states within 0.1 eV of the edge.", "Spin–orbit coupling on its heavy atoms can change the masses markedly.", "The moments are held in their order, which a real crystal may have lost at 300 K. Another order, even of nearly the same energy, can halve or double a heavy mass.", "Values are capped at 50 mₑ. A heavier mass is only rough, and the interpolation's noise can make it far too light.", "These masses can depend strongly on the U, and with the same U two codes differed by a quarter in one of our tests. Real carriers in such a crystal may hop as small polarons, which are left out.", "The remaining notes are on the crystal's structure and ground state.", "In our tests on oxides, the gap in r²SCAN with a U missed measured ones by 0.5 eV on average, and was about as often too wide as too narrow.", "r²SCAN+U can choose the wrong magnetic order, or give one to a crystal that really has none."], "caution": "Some of these results are doubtful; see the notes after them.", "values": {"electron_mass_mₑ": 0.55, "electron_masses_by_direction_mₑ": {"along a": 0.48, "along b": 0.57, "along c": 0.6}, "electron_density_of_states_mass_mₑ": 0.54, "effective_density_of_conduction_states_at_300_K_per_cm3": 9.8e+18, "distance_to_the_next_conduction_band_of_its_spin_eV": 0.72, "hole_mass_mₑ": 6.7, "hole_masses_by_direction_mₑ": {"along a": 3.1, "along c": 8.2, "along b": "over 50"}, "hole_density_of_states_mass_mₑ": 6.4, "effective_density_of_valence_states_at_300_K_per_cm3": 4e+20, "distance_to_the_next_valence_band_of_its_spin_eV": 0.0}, "structure": {"cell": {"a": 3.605, "b": 13.244, "c": 9.304}, "sites": [["Rb", "4c", 0, 0.2975, 0.25], ["Gd", "4a", 0, 0, 0], ["Mn", "4c", 0, 0.5723, 0.25], ["O", "4c", 0, 0.9785, 0.25], ["O", "8f", 0, 0.3935, 0.5464]], "relaxed_in": "r²SCAN+U (U = 1.7 eV on Mn)", "starting_structure": "a calculated one from the Open Quantum Materials Database"}, "ground_state": {"method": "r²SCAN+U", "program": "dft", "energy_above_hull_meV_per_atom": 108, "magnetic_order": "antiferromagnetic", "kind_of_order_is_decided_in_this_method": false}, "notes_on_the_results": {"notes": ["Holes: 3.07 mₑ along a, 8.16 along c and 2400 along b, with a harmonic mean of 6.69. Their density-of-states mass, with all bands and valleys, is 6.36 mₑ. At the edge's own wavevector, the next band of its spin lies 0.17 eV lower. Among the states within 0.1 eV of the edge, that vertical distance falls to zero.", "The magnetic cell is twice as large as the crystal's primitive cell. That folds the bands, so the next band can be the same one, brought from another wavevector.", "The remaining notes are on the crystal's structure and ground state.", "The magnetic order is undecided, since the lowest states are too close to rank with confidence.", "The gap depends on the order: in r²SCAN+U and on the same k-points, another state, with a net moment of 2.0 μB per formula unit, has a gap that is 0.15 eV narrower."], "on_the_method": {"known_error": "We have no test on magnets or on bands as narrow as its holes', whose masses depend strongly on the functional and the U, and whose real carriers often hop as small polarons."}}, "run_times": {"this_property": ["r²SCAN+U single point with band energies, 5 runs (24 atoms, 80 k-points, spin-polarised): from 27 s (bands at 36 k-points) to 98 s (bands at 320 k-points) on 16 vCPUs (Intel Xeon), summing to 6.7 min.", "BoltzTraP2, band interpolation and Boltzmann transport (24 atoms, 6 bands, 269 irreducible k-points): 3 s on 4 vCPUs (AMD EPYC).", "Together these used 1.8 vCPU-hours."]}}